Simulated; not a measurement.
{"formula": "Pd2InTe3", "space_group": "P-3m1", "property": "Bader charges", "method": {"name": "r²SCAN+rVV10, with Bader's analysis of the density", "program": "our DFT code", "known_error": "In our tests on over 100 crystals, our DFT code's and VASP's mean charges of an element differed by 0.01 e in the median, and by about 0.3 e at most, in perchlorates, where our DFT code's match a calculation with all the electrons."}, "notes": ["Sites are numbered by element in the order of the structure's list, and are given only where an element's atoms differ by 0.05 e or more.", "A Bader charge is not an oxidation state: in a salt it's usually smaller, and in an alloy it also counts how the atoms share the space.", "Our own script averages the atoms' charges, and gives any maximum of the density on a bond between two like atoms of a non-metal or metalloid to those atoms.", "Electrons between the atoms, as in an electride, count as an atom's unless the density has a maximum there.", "The values leave out spin–orbit coupling."], "values": {"mean_charges_e": {"Pd": -0.28, "In": 0.64, "Te": -0.03}, "charges_of_unlike_sites_e": {"Pd1": -0.12, "Pd2": -0.34}, "mean_basin_volumes_Å3": {"Pd": 19.3, "In": 22.5, "Te": 28.7}}, "structure": {"cell": {"a": 7.983, "c": 5.331}, "sites": [["Pd", "1a", 0, 0, 0], ["Pd", "3e", 0.5, 0, 0], ["In", "2d", "1/3", "2/3", 0.3077], ["Te", "6i", 0.1709, 0.8291, 0.7444]], "relaxed_in": "r²SCAN+rVV10", "starting_structure": "a calculated one from the Open Quantum Materials Database"}, "ground_state": {"method": "r²SCAN+rVV10", "program": "our DFT code", "energy_above_hull_meV_per_atom": 8, "magnetic_order": "none"}, "run_times": {"this_property": ["Our DFT code, r²SCAN+rVV10 single point with Bader charges (12 atoms, 480 k-points): 20 s on 16 vCPUs (AMD EPYC)."]}}